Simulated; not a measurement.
{"film": "amorphous In–Ga–Zn oxide (In:Ga:Zn = 4:1:1)", "defect": "an oxygen vacancy", "method": "Plane-wave PAW DFT in VASP 6.6.1, with the potentials In_d, Ga_d_GW, Zn, O and H, at 450 eV, in a periodic amorphous cell of about 72 metal atoms, made self-consistent at the one k-point (¼, ¼, ¼). Each run begins with a rough one in PBEsol, which in a charged cell gives a BRMIX warning, as it starts from neutral atoms. Every run is a single point at a structure that r²SCAN relaxed in our DFT code, in a cell that a learned potential had quenched. A defect's structure is a minimum from a search about one site. It needn't be the lowest there, nor its charge the stable one. The cell has one defect for about 100 O, and a uniform background cancels any charge. Its O are matched to the perfect film's by the least movement, which also names any vacant site, and a distance from the defect is from the nearest of that site and its H. r²SCAN and LAK are meta-GGAs, and HSE06 is a screened hybrid. A quadrupole coupling, as NMR sees it, is C_Q = eQV_zz/h, where V_zz is the largest principal value in size of the electric field gradient at the nucleus, with the atoms at rest and no spin. η is that tensor's asymmetry, from 0 to 1, and near 1 the sign of C_Q means little. Q is 2.85783 for ²H, −25.58 for ¹⁷O, 772 for ¹¹⁵In, 107 for ⁷¹Ga and 122 for ⁶⁷Zn, in mb (Pyykkö, Mol. Phys. 116, 1328, 2018), the last good to 8%. The cores are frozen, so their polarisation is left out. The atoms described are any H, any hydroxyl's O, the nearest metal to any H on metal and, where electrons are trapped, the nearby metal or pair of metals whose spheres gain most s electrons in r²SCAN. Beside an H, those must also match the metals that hold the electrons in our DFT code. If that leaves no O or no metal, the most changed one is added, which is that within 4 Å whose 1s level the defect moves most, up or down. In, Ga and Zn count as bonded to O within 2.65, 2.35 and 2.5 Å, and to H within 2.45, 2.2 and 2.25, and H to O within 1.3.", "film's_making": "The film is modelled by 7 cubic, periodic and stoichiometric cells of 174 atoms, with no surface and no hydrogen of their own. A learned potential cooled each from a melt, at 10 K/ps from 1,900 to 700 K, at no pressure. 1 more of this film's cells was dropped for beginning to crystallise. r²SCAN relaxed the cells to zero pressure, though a cube keeps a shear stress of about 1 GPa, and aged them: it put a vacancy (neutral, and +2) or a proton at each O, or a hydride beside each metal atom, relaxed, undid that and relaxed again, and kept any form that was over 0.04 eV lower with no O–O or metal–metal bond. A wider search can still find lower ones. A sputtered or ALD film isn't made so, and its structure may differ.", "known_errors": "Against PySCF's r²SCAN with all electrons in 11 small molecules, the gradients at In, Ga and Zn were on average 10 to 12% too small with the usual potentials, and 2 to 4% with semicore ones, which free the next s and p shells. With either they were about 4% too small at O, and 3% too large at H. In four cells of amorphous InGaZnO₄, semicore potentials raised In's by 10%, Ga's by 9% and Zn's by 4%. No value here is corrected for that. In five defects' cells with the usual potentials, a cutoff of 600 eV or four k-points moved an element's in r²SCAN by under 1% on average. No larger cell was tried, and no second code has repeated a film.", "lab_check": "Against seven measured couplings of Zn, Ga and O in crystalline oxides and hydroxides, r²SCAN's median miss was 20%, which misses our bar of 15%, LAK's 20% and HSE06's 18%. r²SCAN's were 20 to 26% too small at three Ga, 43% at the one Zn, and up to 17% too large at three O. With semicore potentials, which we tried afterwards, its median miss was 18%. We found none at In or H, or in a film.", "series": "Quadrupole couplings: oxygen vacancies in amorphous In–Ga–Zn oxide (In:Ga:Zn = 4:1:1)", "cell": {"name": "cell 1, site 134", "atoms_with_no_defect": "In48 Ga12 Zn12 O102", "side_Å": 13.16, "film's_density_g/cm³": 6.37}, "charge": "+2", "metals_about_the_vacant_site_in_the_perfect_film": "In2Ga2", "atoms_within_4_Å_of_the_defect_or_described_below,_by_their_numbers_in_this_cell,_xyz_in_Å": "the vacant site: 0.00 0.00 0.00; Ga 54: 1.26 1.09 1.47; In 4: -1.28 1.42 -1.25; O 90: 1.21 -0.81 1.79; O 120: 0.12 0.15 -2.39; O 146: 2.37 0.49 -0.12; In 18: 1.59 -1.04 -1.56; O 123: -0.74 -2.58 -0.09; O 143: -2.47 -0.10 1.23; Ga 53: -1.79 -1.78 1.20; O 166: -2.38 -0.38 -1.45; O 132: -0.25 1.31 2.62; O 118: -1.73 2.58 0.57; Zn 71: 2.88 -1.40 0.87; O 137: 0.07 3.01 -1.41; O 75: 1.20 3.00 0.88; Ga 58: -2.12 1.46 2.26; O 131: 2.23 -2.74 -0.40; O 128: -1.29 -1.98 2.97; In 2: 0.51 -0.97 3.78; Ga 56: -0.38 3.93 0.37; In 20: -1.89 -0.85 -3.39; In 11: 0.74 -3.83 0.75; In 6: 2.12 3.10 -1.31", "about_this_form": ["A wider search in r²SCAN has since found a lower form at this site and charge.", "The film doesn't go back once this defect is undone, so its changes include a lasting rearrangement."], "nuclei": [{"nucleus": "¹⁷O of atom 120", "is": "the most changed O within 4 Å", "neighbours_(and_how_many_O_each_metal_has)": "In at 2.06 Å (5 O), In at 2.13 Å (5 O), In at 2.21 Å (5 O), In at 2.45 Å (5 O)", "from_the_defect_Å": 2.4, "in_the_perfect_film": "In at 2.06 Å (5 O), In at 2.07 Å (6 O), In at 2.13 Å (6 O)", "moved_from_there_Å": 0.32, "in_the_perfect_film_in_r²SCAN": {"C_Q_MHz": 4.07, "η": 0.18}, "C_Q_MHz": {"r²SCAN": 3.08, "LAK": 2.86, "HSE06": 3.24}, "η": {"r²SCAN": 0.64, "LAK": 0.63, "HSE06": 0.66}}, {"nucleus": "¹¹⁵In of atom 4", "is": "the most changed metal within 4 Å", "neighbours": "O at 2.06, 2.10, 2.12, 2.21 and 2.21 Å; nearest metal Ga at 3.12 Å", "from_the_defect_Å": 2.29, "in_the_perfect_film": "O at 2.07, 2.12, 2.13, 2.23, 2.28 and 2.28 Å; nearest metal Ga at 3.20 Å", "moved_from_there_Å": 0.22, "in_the_perfect_film_in_r²SCAN": {"C_Q_MHz": 120, "η": 0.81}, "C_Q_MHz": {"r²SCAN": -217, "LAK": -215, "HSE06": -234}, "η": {"r²SCAN": 0.85, "LAK": 0.85, "HSE06": 0.81}}], "other_atoms_within_4_Å": {"columns": "the atom (and its neighbours), its distance from the defect in Å, C_Q in MHz in the perfect film in r²SCAN, the same here in r²SCAN, LAK and HSE06, and η here in r²SCAN", "rows": ["Ga 54 (5 O) 2.22 11.6 19.5 19.7 20.4 0.35", "O 90 (InGaZn, was In2GaZn) 2.31 -1.60 2.95 2.73 3.12 0.21", "O 146 (In2GaZn, was In3Ga) 2.42 1.91 2.60 2.48 2.74 0.40", "In 18 (5 O, was 6 O) 2.45 -202 235 231 247 0.88", "O 123 (In2Ga) 2.68 3.84 3.26 3.06 3.37 0.49", "O 143 (InGa2, was In2Ga2) 2.77 -2.34 3.88 3.61 4.09 0.81", "Ga 53 (4 O, was 5 O) 2.79 -17.8 23.1 23.1 24.0 0.81", "O 166 (In3, was In3Ga) 2.81 3.49 5.93 5.56 6.19 0.18", "O 132 (Ga2Zn) 2.94 3.66 3.63 3.44 3.75 0.70", "O 118 (In2Ga2) 3.16 1.95 -1.82 -1.80 -1.85 0.59", "Zn 71 (5 O, was 4 O) 3.31 -23.9 22.7 23.1 23.0 0.64", "O 137 (In2Ga) 3.33 3.94 4.07 3.76 4.27 0.55", "O 75 (In2Ga2) 3.35 4.50 3.87 3.69 3.94 0.56", "Ga 58 (5 O) 3.42 26.2 17.0 17.1 17.5 0.90", "O 131 (In3Zn) 3.55 -2.33 3.14 2.92 3.31 0.68", "O 128 (In3Ga) 3.79 -1.62 -2.19 -2.13 -2.22 0.70", "In 2 (5 O) 3.93 -217 203 200 214 0.12", "Ga 56 (5 O) 3.96 16.8 -17.1 -17.3 -17.6 0.58", "In 20 (5 O, was 4 O) 3.97 -256 -370 -366 -394 0.43", "In 11 (5 O, was 6 O) 3.97 -194 208 204 219 0.59", "In 6 (5 O, was 6 O) 3.97 184 -239 -238 -254 0.77"]}, "run_times": ["r²SCAN ground state, with core levels and field gradients, in VASP, 2 runs (173 to 174 atoms): 475 to 723 s each on 16 vCPUs (Intel Xeon).", "LAK ground state, with core levels and field gradients, in VASP (173 atoms): 1,268 s on 16 vCPUs (AMD EPYC).", "HSE06 ground state, with core levels and field gradients, in VASP (173 atoms): 2,109 s on 16 vCPUs (AMD EPYC)."]}